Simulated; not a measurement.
{"fragment": "HCl", "formula": "HCl", "covered_by": "N*, 16 in the cell, or 11.8 a nm²", "face": "Mo₃Si(110)", "about": "Part of a network of reactions for the thermal atomic layer deposition of Mo3Si on itself. The slab was cut from the crystal at rev-vdW-DF2's lattice (a = 4.891 Å), and is 6.7 Å thick, with its lowest 44% of atoms held and Si outermost. In rev-vdW-DF2 it had the lowest surface energy of 15 endings of 5 low-index faces that aren't polar, each in its smallest cell, at chemical potentials midway between those of the film's equilibria with its two neighbouring solids. In rev-vdW-DF2's tests of this slab with Cl, CO and an adatom, a finer k-mesh than the energies' moved an energy of adsorption by up to 0.008 eV (0.5%), a wider cell (where the site was the same) by 0.005 eV (0.3%), and more held layers by 0.05 eV (3.1%), where the percentages are of those energies' mean size.", "method": "Plane-wave PAW DFT in our DFT code. rev-vdW-DF2 made the structures and vibrations, from starts that learned potentials proposed, and r²SCAN+rVV10, optB88-vdW and RPBE are single points on those structures. optB88-vdW is close kin to rev-vdW-DF2, so their agreement shows little. RPBE has no dispersion, so it binds large fragments too weakly, to the slab and to each other. A star marks what is adsorbed. Energies are electronic, with no zero-point energy unless they say so. PET-MAD ran with D3 dispersion. The slab is Mo48Si24, with its lowest 32 atoms held, in a cell of 1.35 nm² by 22.5 Å, with a dipole correction. Its k-mesh is 2×2 shifted for structures and 3×3 shifted for energies, which are extrapolated from a Gaussian smearing of 0.2 eV. Each energy had a search for lower electronic states. rev-vdW-DF2's also tested for a magnet, and the other methods have spin only where it found one. In a bond or a structure the slab's atoms are marked (s) and the layer's (l), and z is from the slab's highest atom under the layer alone. Atoms count as bonded within 1.22 times the sum of their covalent radii plus 0.1 Å, and hollows of different stacking aren't told apart. Wavenumbers are with the slab held still, so by the reduced mass the stretch of a bond to one of its atoms is too low, by up to about half where that atom is much the lighter. The layer is held still too, so the stretch of a heavy atom's bond to one of its light atoms can be several times too low. The layer's copies are spectators, and whatever the equation names is added to them. Every structure has that same count, which stay whole on the slab but are arranged anew, and its energy is taken against the layer alone, as its own search arranged it, which needn't be the lowest way. What is added can squeeze the spectators into the rest of a small cell, which can cost more than on a wide face at this coverage. Only a metal atom that is added, bare or in a complex, may bond to spectators, and not if one of its ligands is their like. Any other bond to one counts as another species, and so as another step. Whether such a layer would form, or last at a process's temperature, isn't tested here.", "the_layer_alone_in_rev-vdW-DF2": {"copies_by_their_bonds": {"N to 2 Mo and 2 Si": 7, "N to 2 Mo and 1 Si": 3, "N to 4 Mo": 2, "N to 1 Mo and 1 Si": 2, "N to 3 Mo and 1 Si": 2}, "copies_under_a_slab_atom": 1, "it_rebuilds_the_face": "It moves atoms of the slab by up to about 1.5 Å."}, "known_errors": ["Against 9 binding energies of H, O and small molecules on Ru, Rh and Ir, derived from measurements, the mean absolute error was 0.33 eV (29% of the mean size) in rev-vdW-DF2, 0.49 (43%) in r²SCAN+rVV10, 0.33 (29%) in optB88-vdW and 0.29 (25%) in RPBE. In rev-vdW-DF2, all of them were too strong. RPBE's error is mostly that of NH₃ and two alkanes, which it binds too weakly or not at all. In rev-vdW-DF2, 7 differences between them of over 0.2 eV (0.61 on average) were 25% off, and 100% had the right sign. So rev-vdW-DF2 missed our pass mark (0.2 eV and 25%, with differences under 50% off and 85% right in sign). Trends between faces are barely tested. No measured case had a halogen, a precursor or a large ligand, or was on Mo or a compound.", "That check is of clean faces. Among spectators only two values were checked, water's binding among O on Ru and CO's barrier to burning among O on Rh (with 0.44 of a layer, against the measured 0.5), and the mean absolute error was 0.18 eV (20% of the mean size) in rev-vdW-DF2, 0.33 (37%) in r²SCAN+rVV10, 0.18 (21%) in optB88-vdW and 0.27 (30%) in RPBE. These are too few for a pass.", "A lower arrangement may exist. A fragment that is no step's reactant has seldom had such a start.", "Of 161 random states and tops on covered faces, a search twice as long from another seed found one lower by over 0.1 eV for 29 (18%), by 1.12 eV at most, and only a higher one for 25. It found one for 1 of the 2 that had none.", "In 14 random cases with no spin in the narrower cells, VASP's r²SCAN+rVV10 gave the saddles' heights over their two ends within 0.008 eV of this program's on average (1.0% of their mean size), and 0.04 eV at worst."], "search": "The learned potential PET-MAD relaxed 120 starts, and then 64 changes to the lowest. Some were set aside, as it bonded to a spectator (57 starts); two spectators came within bonding distance (24 starts); it broke up (8 starts). Another learned potential relaxed the lowest again. DFT relaxed 4 of the proposed structures.", "reaction": "HCl(g) → HCl*", "its_energy_eV": {"covered": {"rev-vdW-DF2": -0.23, "r²SCAN+rVV10": -0.26, "optB88-vdW": -0.27, "RPBE": 0.04, "range": "0.31 eV, 155% of their mean size (0.04 eV without RPBE)", "signs": "differ, but only by RPBE's"}, "clean": {"rev-vdW-DF2": -0.29, "r²SCAN+rVV10": -0.32, "optB88-vdW": -0.3, "RPBE": 0.12}}, "rise_from_the_clean_face_eV": {"rev-vdW-DF2": 0.06, "r²SCAN+rVV10": 0.06, "optB88-vdW": 0.03, "RPBE": -0.08, "range": "0.14 eV, of values near zero (0.03 eV without RPBE)", "signs": "differ, but only by RPBE's"}, "in_rev-vdW-DF2": {"bonded": "no bond to the slab", "bonded_on_the_clean_face": "no bond to the slab", "bonds_to_the_slab_Å": "none, and the nearest contact is 2.60 Å", "own_bonds_Å": {"Cl1–H2": 1.31}, "bader_charge_e": -0.06, "bader_charges_e": {"Cl1": -0.32, "H2": 0.26}, "work_function_eV": {"the_layer_alone": 4.89, "with_it": 5.11}, "wavenumbers_cm-1": "26 30 62 290 345 2493", "to_the_nearest_spectators_Å": ["Cl1–N(l) 3.45", "H2–N(l) 3.60", "H2–N(l) 3.70"], "structure_Å": "Cl1 0.00 0.00 2.65; H2 -0.81 0.46 1.72; N(l) -0.71 -1.61 -0.32; N(l) -3.39 -1.01 -0.31; N(l) -0.54 2.24 -1.50"}, "doubts": ["Some of these results are doubtful; see the notes after them."], "notes_on_the_results": {"doubts": ["HCl*, with the layer, moves an atom of the slab by about 1.56 Å, so it doesn't simply lie on the face as that was cut.", "In rev-vdW-DF2 3 of 4 starts of HCl* didn't stay as they were. The lowest of those became Cl* + H*, 2.76 eV below the given state, which may be short-lived."]}, "run_times": ["a search for a fragment's layers with the learned potential PET-MAD (100 atoms): 3,204 s on 16 vCPUs (AMD EPYC).", "anneals by molecular dynamics, and relaxations with a learned potential, and not DFT (88 atoms): 120 s on one shared H100.", "relaxations with a learned potential, and not DFT, 2 runs (88 to 90 atoms): 2 to 3 s each on one shared H100.", "rev-vdW-DF2 relaxation of a slab in our DFT code, 9 runs (88 to 90 atoms): 78 to 311 s each on 16 vCPUs (AMD EPYC).", "rev-vdW-DF2 single point on a slab in our DFT code, with a search for lower electronic states, 5 runs (88 to 90 atoms): 44 to 572 s each on 16 vCPUs (AMD EPYC, Intel Xeon).", "a search for a fragment's poses with the learned potential PET-MAD (74 atoms): 133 s on 16 vCPUs (AMD EPYC).", "a search for a fragment's poses among spectators with the learned potential PET-MAD (90 atoms): 710 s on 16 vCPUs (AMD EPYC).", "r²SCAN+rVV10 single point on a slab in our DFT code, with a search for lower electronic states, 3 runs (88 to 90 atoms): 192 to 415 s each on 16 vCPUs (AMD EPYC, Intel Xeon).", "optB88-vdW single point on a slab in our DFT code, with a search for lower electronic states, 3 runs (88 to 90 atoms): 55 to 63 s each on 16 vCPUs (AMD EPYC).", "RPBE single point on a slab in our DFT code, with a search for lower electronic states, 3 runs (88 to 90 atoms): 43 to 63 s each on 16 vCPUs (AMD EPYC, Intel Xeon).", "rev-vdW-DF2 force constants of an adsorbate by finite differences in our DFT code (90 atoms): 380 s on 16 vCPUs (Intel Xeon)."]}